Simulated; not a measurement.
{"formula": "Sr4SnI4", "space_group": "C2/m", "property": "relaxed structure and formation energy", "method": {"name": "r²SCAN+rVV10", "program": "our DFT code"}, "notes": ["A learned potential took the relaxation's first steps, and DFT finished it. No distortion of lower symmetry was looked for, except any that an order of spins or orbitals brings, so the crystal may be unstable against one.", "The values with spin–orbit coupling rest on a further run, with no atom moved. All the others leave it out. In our tests on six compounds, our DFT code and VASP differed by 0.01 eV per atom on average in the coupling's effect on the formation energy.", "The hull is built from a list of measured and predicted phases of these elements, in the same method. Most of those were relaxed by a learned potential and then loosely by DFT, which in a few left the potential's cell as it was.", "A label such as Sr1 counts that element's sites, in the structure's order.", "Our list of phases has no other structure of this formula, so none was compared."], "caution": "Some of these results are doubtful; see the notes after them.", "structure": {"cell": {"a": 15.753, "b": 4.816, "c": 11.434, "beta": 118.91}, "sites": [["Sr", "4i", 0.1854, 0, 0.285], ["Sr", "4i", 0.4128, 0, 0.0963], ["Sn", "2a", 0, 0, 0], ["I", "4i", 0.195, 0, 0.7931], ["I", "4i", 0.3905, 0, 0.5817]], "relaxed_in": "r²SCAN+rVV10", "before_relaxation": {"source": "a guess, made by putting other elements into another crystal's structure, and relaxing or resizing it with learned potentials", "space_group": "C2/m", "cell": {"a": 16.121, "b": 4.841, "c": 11.596, "beta": 119.55}, "sites": [["Sr", "4i", 0.1884, 0, 0.283], ["Sr", "4i", 0.4161, 0, 0.0999], ["Sn", "2a", 0, 0, 0], ["I", "4i", 0.1991, 0, 0.8015], ["I", "4i", 0.386, 0, 0.5871]]}}, "values": {"formation_energy_eV_per_atom": -1.558, "energy_above_hull_meV_per_atom": 0, "cohesive_energy_eV_per_atom": 3.45, "band_gap_eV": 0.43, "gap_is_direct": false, "least_direct_gap_eV": 0.52, "density_g_per_cm3": 4.27, "volume_Å3_per_atom": 42.19, "magnetic_order": "none", "formation_energy_with_spin_orbit_eV_per_atom": -1.547, "band_gap_with_spin_orbit_eV": 0.41, "least_direct_gap_with_spin_orbit_eV": 0.51, "dimensions_of_bonding": 3, "is_polar": false, "nearest_neighbours_Å": {"Sr–Sn": 3.15, "Sr–I": 3.36}, "neighbours": {"Sr1": "1 Sn at 3.15 Å and 5 I (2 at 3.36, 1 at 3.37 and 2 at 3.43 Å)", "Sr2": "2 Sn at 3.22 Å and 4 I (1 at 3.48, 1 at 3.51 and 2 at 3.52 Å)", "Sn": "6 Sr (2 at 3.15 and 4 at 3.22 Å) [octahedron, angles 83 to 97°]", "I1": "5 Sr (2 at 3.43, 1 at 3.51 and 2 at 3.52 Å)", "I2": "4 Sr (2 at 3.36, 1 at 3.37 and 1 at 3.48 Å)"}, "lowest_mixture_of_other_formulas": [{"formula": "SrI2", "space_group": "Pnma", "share_of_atoms": 0.667, "formation_energy_eV_per_atom": -1.944, "structure_is_from": "the Materials Project"}, {"formula": "Sr2Sn", "space_group": "Pnma", "share_of_atoms": 0.333, "formation_energy_eV_per_atom": -0.77, "structure_is_from": "the Materials Project"}], "energy_above_that_mixture_meV_per_atom": -5}, "notes_on_the_results": {"notes": ["With a gap as narrow as this crystal's, r²SCAN+rVV10 can put the wrong valley lowest, as it does in Ge.", "Through its 5 I, Sr1 shares edges with 5 Sr, and corners with 7 Sr (Sr–I–Sr 81 to 175°). Through its 4 I, Sr2 shares edges with 3 Sr, and corners with 9 Sr (Sr–I–Sr 81 to 175°). That count leaves out Sn.", "The formation energy is relative to fcc Sr (ferromagnetic in r²SCAN+rVV10, unlike the real metal; the moments lower that metal by about 8 meV per Sr atom), grey Sn and solid I₂.", "No moments survive from a start with parallel spins.", "The band gap is indirect, from Γ to the zone-boundary point k = (1, 0, 0). The least direct gap lies at the zone-boundary point k = (1, 0, 0). Here k is in the reciprocal axes of the conventional cell.", "Spin–orbit coupling changes the gap by at most a third, and on average narrows the direct gaps by under a third of the least one, so the bands are taken not to be inverted by it.", "In r²SCAN+rVV10, a gap as narrow as this crystal's is often half the real one, or less."], "on_the_method": {"known_error": "On compounds with a large volume per atom in our tests, it missed measured formation enthalpies by 0.06 eV per atom and volumes by 1.7% on average. Its competing phases and elements may have used any of our builds. Put on one zero, their energies agreed within 0.13 meV per atom in nine of ten, but about one magnetic run in fifty ended in another state."}}, "run_times": {"relaxation_and_ground_state": ["The learned potential PET-MAD, first guess at the structure, which DFT may not use (9 atoms): 15 s on 4 vCPUs (AMD EPYC).", "Our DFT code, r²SCAN+rVV10 single point, 2 runs (9 atoms): 10 s (36 k-points) and 23 s (30 k-points, spin-polarised) on 4 vCPUs.", "Our DFT code, r²SCAN+rVV10 relaxation, 2 runs (9 atoms): 5 s (108 k-points, 2 steps) and 9 s (54 k-points, 6 steps) on 16 vCPUs (AMD EPYC).", "Our DFT code, r²SCAN+rVV10 single point with band energies, 2 runs (9 atoms, 81 k-points): 5 s (bands at 21 k-points) and 18 s (bands at 115 k-points) on 16 vCPUs.", "Our DFT code, r²SCAN+rVV10+SOC single point with band energies, 2 runs (9 atoms, 36 k-points): 13 s (with a search for the band edges over many further k-points) and 16 s (bands at 10 k-points) on 16 vCPUs (Intel Xeon).", "Together these used 21 vCPU-minutes."]}}